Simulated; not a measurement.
{"formula": "CaCuSF", "space_group": "P4/nmm", "property": "point defect", "of": {"defect": "Nd on Ca's site"}, "method": {"name": "HSE06 supercell at one k-point, with the atoms held where r²SCAN left them after a search in PBEsol, and corrected for its size, with the 4f electrons of Nd held in the core, as many as Nd³⁺ has", "program": "VASP 6.6.1, with our DFT code for the band gap and the permittivities, and pydefect 0.10.1 for the correction", "known_error": "This sort of defect wasn't checked systematically, but donors' levels deeper than 0.1 eV were 0.3 eV from measured ones on average, and anion vacancies' 0.5 eV; any level at which the 4f shell of Nd gains or loses an electron is missing, and so is any charge that needs one."}, "notes": ["Charges from +1 to −1 were calculated, in a supercell of 64 atoms whose images lie 10.7 Å apart. There, at one mean-value k-point, away from Γ, VASP relaxed eight defect structures with PBEsol, and then, with r²SCAN, the best at each charge that the defect held. A relaxation stops, often at its first step in the second functional, once it is predicted to gain under 4 meV more in the first or 8 meV in the second, and that gain is counted. One that runs out of steps may have up to 50 meV left. The size correction (after Kumagai and Oba) uses a static permittivity of 12.2 to 14.8 by axis.", "Only the nearest neighbours are listed, so longer bonds may be left out.", "The remaining notes are on the crystal's structure and ground state.", "r²SCAN puts Cu's and Ag's filled d levels too high, so such a compound's gap is typically 0.6 to 1.1 eV too narrow, and can close."], "caution": "Some of these results are doubtful; see the notes after them.", "structure": {"origin_choice": 2, "cell": {"a": 3.784, "c": 8.382}, "sites": [["Ca", "2c", 0.25, 0.25, 0.3402], ["Cu", "2a", 0.75, 0.25, 0], ["S", "2c", 0.25, 0.25, 0.8247], ["F", "2b", 0.75, 0.25, 0.5]], "relaxed_in": "r²SCAN", "starting_structure": "a calculated one, made by putting other elements into a structure from the Materials Project or the Crystallography Open Database and relaxing it with the learned potential PET-OMat"}, "values": {"host_band_gap_eV": 2.9, "stable_charges": [1, 0], "further_charges_may_be_stable": true, "transition_levels": [{"charges": "+1/0", "above_valence_band_eV": null, "below_conduction_band_eV": null}]}, "ground_state": {"method": "r²SCAN", "program": "our DFT code", "energy_above_hull_meV_per_atom": 3, "magnetic_order": "none"}, "notes_on_the_results": {"notes": ["VASP then ran HSE06 on four of the defect's structures and on the perfect cell, with the atoms held. Those are the states that were stable in r²SCAN or might become so, and the hybrid hasn't tested any other charge. The valence-band top is the perfect cell's highest level, moved by r²SCAN's step from its k-point to the true top, and the gap of 2.9 eV is HSE06's by our DFT code.", "As the Fermi level rises through the gap, the defect's charge goes from +1 to 0. (+1/0) isn't settled: at a charge of 0, the study in r²SCAN, with self-interaction taken out, traps its electron, and the hybrid binds it less than that study does, and by under 0.6 eV if at all, on a structure from that study. Whatever that state's energy, the charges +1 and −1 cross 2.83 eV above the valence-band top and 0.06 eV below the conduction-band bottom, so the donor level is at least that deep. It isn't known whether the defect can turn negative.", "Counting from the valence-band top, the study from r²SCAN's energies, in the same gap, has (+1/0) at 2.46 eV. That study's energy at a charge of 0 isn't plain r²SCAN's, whose self-interaction tends to spread a carrier. The trapped electron's energy is taken from its orbital, as calculated in the same structure without that carrier. Not all of that study's levels are settled.", "At a charge of +1, it has 4 F at 2.38 Å and 4 S at 2.93 to 2.98 Å, where Ca had 4 F at 2.32 Å and 4 S at 3.01 Å.", "With self-interaction taken out, the study in r²SCAN traps an electron 0.43 eV from the conduction-band bottom, at a charge of 0. Methods can differ by half an eV or more on such a carrier, even on one structure.", "The 4f electrons of Nd are held in the core, so any band edge, level or trapping that they would bring is left out. At a charge of −1 the extra electrons spread widely from each of the search's usual starting structures that settled in PBEsol, whose conduction band lies too low. So two distorted starting structures were relaxed again at a k-point where that band lies 0.34 eV higher. The lowest structure that kept those electrons localised was relaxed in r²SCAN at the usual k-point, and kept them there too.", "These further numbers aren't settled. A state at a charge of 0 isn't counted, since a carrier is bound less than in r²SCAN with its self-interaction taken out. If it is counted, then by HSE06's own states, at +1, 0 and −1, (+1/0) lies 0.21 eV below the conduction-band bottom.", "No starting structure put a second electron into the first one's distortion, so a state with two may lie lower than any here, which would deepen its level or add one.", "HSE06 often makes so wide a gap too narrow, by a few tenths of an eV or, in the widest, by over 2 eV, so levels may lie further from one edge or both than is given, and one just inside the true gap may be missed."]}, "run_times": {"this_property": ["Our DFT code, r²SCAN single point (8 atoms, 72 k-points): 7 s on 4 vCPUs (AMD EPYC).", "Our DFT code, HSE06 single point (8 atoms, 72 k-points): 14 s on 16 vCPUs (AMD EPYC).", "Our DFT code, r²SCAN single point with band energies (8 atoms, 144 k-points, bands at 4 k-points): 9 s on 4 vCPUs (AMD EPYC).", "Our DFT code, r²SCAN DFPT Γ-point phonons, permittivity and Born charges with their ground state (8 atoms, 128 k-points, further k-points of its own for the field's response): 27 s on 16 vCPUs (AMD EPYC).", "pydefect, finite-size charge corrections, 15 runs: 1 to 4 s each on 4 vCPUs (AMD EPYC), summing to 35 s.", "Its runs, timed or not, include those on the perfect crystal, and the semilocal search for the defect's structures."]}}